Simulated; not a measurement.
{"material": "amorphous Zr₀.₉Ga₀.₁O₁.₉₅ on 4H-SiC", "family": "amorphous insulators on GaN and silicon carbide", "design": {"channel": "4H-SiC", "host": "Zr", "guest": "Ga", "share": 0.1, "nitrogen": 0}, "what": "one periodic stack of amorphous Zr₀.₉Ga₀.₁O₁.₉₅ and 4H-SiC(0001), with two interfaces", "formula": "Ga4Zr31C120H24O80Si120", "method": "Quenched from the melt with the learned potential PET-MAD, and partly relaxed in r²SCAN with the channel's inner planes held. The barriers use this stack's line-up, HSE06 edges for the channel, and dielectric-dependent PBE0 edges for the vibrating glass. The channel is two mirrored halves, whose backs are capped with hydrogen and face each other across a gap.", "check_against_measurements": {"summary": "Barriers for holes were compared with 18 photoemission values from three groups, mostly of simple oxides on GaN. A change of insulator within one group's values was 0.63 eV off, against 1.03 eV for predicting no change, but among the metal oxides alone it was hardly better than predicting no change. Barriers for electrons failed the same check (1.6 eV off, no better than no change), and oxynitrides, the interface's own dipole and the other properties are unchecked.", "properties": {"barrier for holes": {"bar": "missed, with an error in a change of 0.63 eV, where 0.5 was allowed and predicting no change gives 1.03", "least_change_taken_as_resolved": "0.65 eV"}}, "failed": {"barrier for electrons": "an error in a change of 1.63 eV, against a bar of 0.50 and 1.60 for predicting no change"}}, "known_limit": "Against 12 measured cases on GaN and SiC, ten of this method's conduction edges were within about 0.8 eV, as often high as low. MgO's was about 3 eV too low, and that of an oxide of Al and Ti 1.5 eV too high. So a change in the barrier for electrons between insulators was no better than predicting none.", "caveats": ["By our own rule, a cell is partly crystallised if its cations' strongest Bragg peak is over half a perfect crystal's. Glassy ones have 0.15 to 0.4 of it, and some lie between.", "The hybrid's gaps of these glasses can miss those of real films by about 2 eV either way. Silica's is 9.9 eV against a measured 8.9 (Afanas'ev and Stesmans, 2000), and MgO's barriers on GaN are 2.3 eV for holes and 0.1 for electrons, against a measured 1.2 and 2.8 (Supardan and colleagues, 2019)."], "quench_ps": 13.8, "partly_crystallised": false, "strongest_bragg_peak_of_the_cations": 0.264, "barriers_ev": {"electrons": 0.4, "holes": 2.109}, "r2scan_gap_at_one_k_point_ev": 2.71, "largest_force_left_ev_angstrom": 0.067, "structure_from_learned_potential": {"lattice_angstrom": [[9.228, 5.328, 0.0], [-9.228, 5.328, 0.0], [0.0, 0.0, 45.13]], "sites_fractional": [["Si", 0.0026, 0.5033, 0.6072], ["Si", 0.1649, 0.836, 0.6077], ["Si", 0.0001, 0.0027, 0.6076], ["Si", 0.1694, 0.3385, 0.6064], ["Si", 0.3332, 0.6756, 0.609], ["Si", 0.3339, 0.1698, 0.6078], ["Si", 0.4982, 0.4999, 0.6068], ["Si", 0.6623, 0.8354, 0.6084], ["Si", 0.5023, 0.0052, 0.6051], ["Si", 0.6696, 0.3374, 0.6069], ["Si", 0.8313, 0.67, 0.6073], ["Si", 0.8383, 0.1722, 0.6086], ["C", 0.1666, 0.6702, 0.5936], ["C", 0.3319, 0.0026, 0.5936], ["C", 0.1671, 0.1698, 0.5935], ["C", 0.3346, 0.5065, 0.5939], ["C", 0.4993, 0.8356, 0.5929], ["C", 0.5006, 0.3349, 0.5933], ["C", 0.6648, 0.669, 0.594], ["C", 0.8317, 0.0017, 0.5947], ["C", 0.6718, 0.1719, 0.5931], ["C", 0.8364, 0.5053, 0.5935], ["C", 0.9987, 0.8355, 0.5934], ["C", 0.0024, 0.3373, 0.5932], ["Si", 0.1667, 0.6672, 0.5517], ["Si", 0.3325, 0.0004, 0.5516], ["Si", 0.1666, 0.167, 0.5516], ["Si", 0.3336, 0.5016, 0.5517], ["Si", 0.4997, 0.8331, 0.5515], ["Si", 0.4999, 0.3334, 0.5515], ["Si", 0.6663, 0.6673, 0.5517], ["Si", 0.8326, 0.0001, 0.5522], ["Si", 0.6682, 0.1678, 0.5515], ["Si", 0.8342, 0.5013, 0.5516], ["Si", 0.9996, 0.8333, 0.5516], ["Si", 0.0001, 0.3338, 0.5514], ["C", 0.1667, 0.5, 0.5376], ["C", 0.3333, 0.8333, 0.5376], ["C", 0.1667, 1.0, 0.5376], ["C", 0.3333, 0.3333, 0.5376], ["C", 0.5, 0.6667, 0.5376], ["C", 0.5, 0.1667, 0.5376], ["C", 0.6667, 0.5, 0.5376], ["C", 0.8333, 0.8333, 0.5376], ["C", 0.6667, 1.0, 0.5376], ["C", 0.8333, 0.3333, 0.5376], ["C", 0.0, 0.6667, 0.5376], ["C", 0.0, 0.1667, 0.5376], ["Si", 0.1667, 0.5, 0.4956], ["Si", 0.3333, 0.8333, 0.4956], ["Si", 0.1667, 1.0, 0.4956], ["Si", 0.3333, 0.3333, 0.4956], ["Si", 0.5, 0.6667, 0.4956], ["Si", 0.5, 0.1667, 0.4956], ["Si", 0.6667, 0.5, 0.4956], ["Si", 0.8333, 0.8333, 0.4956], ["Si", 0.6667, 1.0, 0.4956], ["Si", 0.8333, 0.3333, 0.4956], ["Si", 0.0, 0.6667, 0.4956], ["Si", 0.0, 0.1667, 0.4956], ["C", 0.1667, 0.6667, 0.4817], ["C", 0.3333, 0.0, 0.4817], ["C", 0.1667, 0.1667, 0.4817], ["C", 0.3333, 0.5, 0.4817], ["C", 0.5, 0.8333, 0.4817], ["C", 0.5, 0.3333, 0.4817], ["C", 0.6667, 0.6667, 0.4817], ["C", 0.8333, 0.0, 0.4817], ["C", 0.6667, 0.1667, 0.4817], ["C", 0.8333, 0.5, 0.4817], ["C", 0.0, 0.8333, 0.4817], ["C", 0.0, 0.3333, 0.4817], ["Si", 0.1667, 0.6667, 0.4398], ["Si", 0.3333, 0.0, 0.4398], ["Si", 0.1667, 0.1667, 0.4398], ["Si", 0.3333, 0.5, 0.4398], ["Si", 0.5, 0.8333, 0.4398], ["Si", 0.5, 0.3333, 0.4398], ["Si", 0.6667, 0.6667, 0.4398], ["Si", 0.8333, 0.0, 0.4398], ["Si", 0.6667, 0.1667, 0.4398], ["Si", 0.8333, 0.5, 0.4398], ["Si", 0.0, 0.8333, 0.4398], ["Si", 0.0, 0.3333, 0.4398], ["C", 1.0, 0.5, 0.426], ["C", 0.1667, 0.8333, 0.426], ["C", 0.0, 0.0, 0.426], ["C", 0.1667, 0.3333, 0.426], ["C", 0.3333, 0.6667, 0.426], ["C", 0.3333, 0.1667, 0.426], ["C", 0.5, 0.5, 0.426], ["C", 0.6667, 0.8333, 0.426], ["C", 0.5, 1.0, 0.426], ["C", 0.6667, 0.3333, 0.426], ["C", 0.8333, 0.6667, 0.426], ["C", 0.8333, 0.1667, 0.426], ["Si", 1.0, 0.5, 0.3841], ["Si", 0.1667, 0.8333, 0.3841], ["Si", 0.0, 0.0, 0.3841], ["Si", 0.1667, 0.3333, 0.3841], ["Si", 0.3333, 0.6667, 0.3841], ["Si", 0.3333, 0.1667, 0.3841], ["Si", 0.5, 0.5, 0.3841], ["Si", 0.6667, 0.8333, 0.3841], ["Si", 0.5, 1.0, 0.3841], ["Si", 0.6667, 0.3333, 0.3841], ["Si", 0.8333, 0.6667, 0.3841], ["Si", 0.8333, 0.1667, 0.3841], ["C", 0.1667, 0.6667, 0.3701], ["C", 0.3333, 0.0, 0.3701], ["C", 0.1667, 0.1667, 0.3701], ["C", 0.3333, 0.5, 0.3701], ["C", 0.5, 0.8333, 0.3701], ["C", 0.5, 0.3333, 0.3701], ["C", 0.6667, 0.6667, 0.3701], ["C", 0.8333, 0.0, 0.3701], ["C", 0.6667, 0.1667, 0.3701], ["C", 0.8333, 0.5, 0.3701], ["C", 0.0, 0.8333, 0.3701], ["C", 0.0, 0.3333, 0.3701], ["H", 0.1667, 0.6667, 0.3464], ["H", 0.3333, 0.0, 0.3464], ["H", 0.1667, 0.1667, 0.3464], ["H", 0.3333, 0.5, 0.3464], ["H", 0.5, 0.8333, 0.3464], ["H", 0.5, 0.3333, 0.3464], ["H", 0.6667, 0.6667, 0.3464], ["H", 0.8333, 0.0, 0.3464], ["H", 0.6667, 0.1667, 0.3464], ["H", 0.8333, 0.5, 0.3464], ["H", 0.0, 0.8333, 0.3464], ["H", 0.0, 0.3333, 0.3464], ["Si", 0.9986, 0.5024, 0.9994], ["Si", 0.1688, 0.839, 0.9982], ["Si", 0.0028, 0.0044, 0.0015], ["Si", 0.17, 0.3364, 0.9993], ["Si", 0.3351, 0.6685, 0.9993], ["Si", 0.3343, 0.1685, 0.0004], ["Si", 0.4978, 0.4981, 0.9991], ["Si", 0.6689, 0.8325, 0.0014], ["Si", 0.5026, 0.9993, 0.0004], ["Si", 0.6649, 0.3307, 0.9989], ["Si", 0.834, 0.667, 0.9993], ["Si", 0.8339, 0.1655, 0.9996], ["C", 0.1671, 0.6693, 0.0123], ["C", 0.3357, 0.0013, 0.0137], ["C", 0.1689, 0.1709, 0.0145], ["C", 0.3336, 0.5015, 0.0137], ["C", 0.5012, 0.8326, 0.0142], ["C", 0.5015, 0.3345, 0.0136], ["C", 0.6662, 0.6647, 0.0134], ["C", 0.8336, 0.0006, 0.0145], ["C", 0.6687, 0.1672, 0.0136], ["C", 0.8319, 0.499, 0.0134], ["C", 0.0008, 0.8346, 0.0135], ["C", 0.0009, 0.3346, 0.0127], ["Si", 0.1667, 0.6674, 0.055], ["Si", 0.3336, 0.0001, 0.0555], ["Si", 0.1672, 0.1679, 0.056], ["Si", 0.3332, 0.5001, 0.0555], ["Si", 0.4999, 0.833, 0.0559], ["Si", 0.5004, 0.3336, 0.0555], ["Si", 0.6664, 0.6659, 0.0556], ["Si", 0.8332, 0.0002, 0.0561], ["Si", 0.667, 0.167, 0.0556], ["Si", 0.8329, 0.4997, 0.0554], ["Si", 0.0003, 0.8333, 0.0555], ["Si", 0.0003, 0.3337, 0.0553], ["C", 0.1667, 0.5, 0.0696], ["C", 0.3333, 0.8333, 0.0696], ["C", 0.1667, 1.0, 0.0696], ["C", 0.3333, 0.3333, 0.0696], ["C", 0.5, 0.6667, 0.0696], ["C", 0.5, 0.1667, 0.0696], ["C", 0.6667, 0.5, 0.0696], ["C", 0.8333, 0.8333, 0.0696], ["C", 0.6667, 1.0, 0.0696], ["C", 0.8333, 0.3333, 0.0696], ["C", 0.0, 0.6667, 0.0696], ["C", 0.0, 0.1667, 0.0696], ["Si", 0.1667, 0.5, 0.1116], ["Si", 0.3333, 0.8333, 0.1116], ["Si", 0.1667, 1.0, 0.1116], ["Si", 0.3333, 0.3333, 0.1116], ["Si", 0.5, 0.6667, 0.1116], ["Si", 0.5, 0.1667, 0.1116], ["Si", 0.6667, 0.5, 0.1116], ["Si", 0.8333, 0.8333, 0.1116], ["Si", 0.6667, 1.0, 0.1116], ["Si", 0.8333, 0.3333, 0.1116], ["Si", 0.0, 0.6667, 0.1116], ["Si", 0.0, 0.1667, 0.1116], ["C", 0.1667, 0.6667, 0.1256], ["C", 0.3333, 0.0, 0.1256], ["C", 0.1667, 0.1667, 0.1256], ["C", 0.3333, 0.5, 0.1256], ["C", 0.5, 0.8333, 0.1256], ["C", 0.5, 0.3333, 0.1256], ["C", 0.6667, 0.6667, 0.1256], ["C", 0.8333, 0.0, 0.1256], ["C", 0.6667, 0.1667, 0.1256], ["C", 0.8333, 0.5, 0.1256], ["C", 0.0, 0.8333, 0.1256], ["C", 0.0, 0.3333, 0.1256], ["Si", 0.1667, 0.6667, 0.1674], ["Si", 0.3333, 0.0, 0.1674], ["Si", 0.1667, 0.1667, 0.1674], ["Si", 0.3333, 0.5, 0.1674], ["Si", 0.5, 0.8333, 0.1674], ["Si", 0.5, 0.3333, 0.1674], ["Si", 0.6667, 0.6667, 0.1674], ["Si", 0.8333, 0.0, 0.1674], ["Si", 0.6667, 0.1667, 0.1674], ["Si", 0.8333, 0.5, 0.1674], ["Si", 0.0, 0.8333, 0.1674], ["Si", 0.0, 0.3333, 0.1674], ["C", 1.0, 0.5, 0.1812], ["C", 0.1667, 0.8333, 0.1812], ["C", 0.0, 0.0, 0.1812], ["C", 0.1667, 0.3333, 0.1812], ["C", 0.3333, 0.6667, 0.1812], ["C", 0.3333, 0.1667, 0.1812], ["C", 0.5, 0.5, 0.1812], ["C", 0.6667, 0.8333, 0.1812], ["C", 0.5, 1.0, 0.1812], ["C", 0.6667, 0.3333, 0.1812], ["C", 0.8333, 0.6667, 0.1812], ["C", 0.8333, 0.1667, 0.1812], ["Si", 1.0, 0.5, 0.2232], ["Si", 0.1667, 0.8333, 0.2232], ["Si", 0.0, 0.0, 0.2232], ["Si", 0.1667, 0.3333, 0.2232], ["Si", 0.3333, 0.6667, 0.2232], ["Si", 0.3333, 0.1667, 0.2232], ["Si", 0.5, 0.5, 0.2232], ["Si", 0.6667, 0.8333, 0.2232], ["Si", 0.5, 1.0, 0.2232], ["Si", 0.6667, 0.3333, 0.2232], ["Si", 0.8333, 0.6667, 0.2232], ["Si", 0.8333, 0.1667, 0.2232], ["C", 0.1667, 0.6667, 0.2371], ["C", 0.3333, 0.0, 0.2371], ["C", 0.1667, 0.1667, 0.2371], ["C", 0.3333, 0.5, 0.2371], ["C", 0.5, 0.8333, 0.2371], ["C", 0.5, 0.3333, 0.2371], ["C", 0.6667, 0.6667, 0.2371], ["C", 0.8333, 0.0, 0.2371], ["C", 0.6667, 0.1667, 0.2371], ["C", 0.8333, 0.5, 0.2371], ["C", 0.0, 0.8333, 0.2371], ["C", 0.0, 0.3333, 0.2371], ["H", 0.1667, 0.6667, 0.2608], ["H", 0.3333, 0.0, 0.2608], ["H", 0.1667, 0.1667, 0.2608], ["H", 0.3333, 0.5, 0.2608], ["H", 0.5, 0.8333, 0.2608], ["H", 0.5, 0.3333, 0.2608], ["H", 0.6667, 0.6667, 0.2608], ["H", 0.8333, 0.0, 0.2608], ["H", 0.6667, 0.1667, 0.2608], ["H", 0.8333, 0.5, 0.2608], ["H", 0.0, 0.8333, 0.2608], ["H", 0.0, 0.3333, 0.2608], ["O", 0.7521, 0.4046, 0.8236], ["O", 0.0069, 0.6766, 0.6877], ["Zr", 0.3835, 0.1526, 0.7963], ["O", 0.0662, 0.085, 0.8598], ["O", 0.0891, 0.4766, 0.7822], ["Zr", 0.634, 0.6232, 0.8795], ["O", 0.4796, 0.4871, 0.9631], ["Zr", 0.7281, 0.8734, 0.7308], ["O", 0.2682, 0.228, 0.9088], ["O", 0.3059, 0.274, 0.8165], ["O", 0.1712, 0.3721, 0.8453], ["O", 0.7238, 0.3996, 0.7478], ["O", 0.5025, 0.0524, 0.748], ["O", 0.8669, 0.1901, 0.6446], ["Zr", 0.8195, 0.4962, 0.6723], ["O", 0.1416, 0.635, 0.8467], ["O", 0.5119, 0.0122, 0.6404], ["O", 0.4795, 0.3372, 0.7736], ["O", 0.1256, 0.2519, 0.6974], ["O", 0.8909, 0.3573, 0.8628], ["Zr", 0.1904, 0.6836, 0.8014], ["O", 0.4125, 0.4515, 0.8743], ["Zr", 0.0098, 0.3528, 0.9357], ["O", 0.3287, 0.6081, 0.816], ["O", 0.84, 0.1605, 0.9624], ["O", 0.3267, 0.8505, 0.6963], ["Zr", 0.5081, 0.9386, 0.786], ["O", 0.6378, 0.9591, 0.9192], ["Zr", 0.2317, 0.403, 0.796], ["Zr", 0.8592, 0.4092, 0.7838], ["O", 0.5163, 0.9935, 0.9644], ["Zr", 0.2124, 0.0227, 0.9335], ["O", 0.8212, 0.6878, 0.8533], ["O", 0.3892, 0.8191, 0.8769], ["O", 0.8198, 0.6698, 0.6445], ["Zr", 0.3439, 0.6101, 0.7262], ["O", 0.9353, 0.0166, 0.7411], ["Zr", 0.0027, 0.8616, 0.6747], ["O", 0.817, 0.3298, 0.9191], ["O", 0.3062, 0.9066, 0.7999], ["O", 0.324, 0.1701, 0.9647], ["Zr", 0.9882, 0.2381, 0.8678], ["Zr", 0.3148, 0.5993, 0.8632], ["O", 0.1414, 0.9959, 0.7046], ["O", 0.7643, 0.8403, 0.8925], ["O", 0.6022, 0.1104, 0.8798], ["Zr", 0.6934, 0.1924, 0.8376], ["O", 0.5387, 0.7098, 0.8537], ["Zr", 0.6987, 0.2146, 0.7253], ["Ga", 0.883, 0.1279, 0.7764], ["O", 0.177, 0.5413, 0.6963], ["O", 0.3735, 0.2478, 0.7133], ["Zr", 0.9819, 0.8763, 0.8761], ["O", 0.0049, 0.9955, 0.6434], ["Zr", 0.3559, 0.431, 0.9268], ["Zr", 0.5357, 0.9418, 0.678], ["O", 0.6765, 0.8351, 0.9644], ["Zr", 0.8128, 0.5184, 0.9311], ["O", 0.2513, 0.0683, 0.7587], ["Zr", 0.6177, 0.9116, 0.8717], ["Zr", 0.6186, 0.1443, 0.9302], ["Zr", 0.6139, 0.6563, 0.6747], ["O", 0.4122, 0.0691, 0.9167], ["Zr", 0.1464, 0.1609, 0.7379], ["O", 0.6684, 0.5082, 0.6957], ["O", 0.3021, 0.4287, 0.7511], ["O", 0.4889, 0.4925, 0.6436], ["O", 0.5303, 0.1266, 0.6938], ["O", 0.9762, 0.6208, 0.8025], ["O", 0.3335, 0.1833, 0.644], ["O", 0.1737, 0.8619, 0.9624], ["O", 0.4282, 0.5026, 0.6983], ["O", 0.5671, 0.9622, 0.8291], ["Ga", 0.1833, 0.694, 0.6707], ["O", 0.4773, 0.6502, 0.912], ["O", 0.5777, 0.1606, 0.7979], ["O", 0.6605, 0.3186, 0.9623], ["O", 0.4011, 0.1366, 0.8475], ["O", 0.9345, 0.6259, 0.8957], ["O", 0.9967, 0.9248, 0.9181], ["O", 0.9494, 0.1647, 0.9109], ["O", 0.8082, 0.8091, 0.695], ["O", 0.9888, 0.4982, 0.9625], ["O", 0.6045, 0.6577, 0.7445], ["O", 0.3291, 0.6951, 0.6451], ["O", 0.703, 0.956, 0.7719], ["O", 0.0088, 0.501, 0.6445], ["Zr", 0.542, 0.4479, 0.7372], ["Zr", 0.9224, 0.5553, 0.8506], ["O", 0.1722, 0.4478, 0.9045], ["O", 0.3578, 0.7392, 0.7615], ["O", 0.6856, 0.3547, 0.6424], ["O", 0.7117, 0.0346, 0.7076], ["O", 0.1772, 0.3463, 0.6434], ["Zr", 0.3458, 0.0329, 0.7188], ["Ga", 0.5071, 0.7908, 0.9417], ["Ga", 0.3839, 0.9947, 0.8767], ["O", 0.3456, 0.674, 0.963], ["O", 0.1518, 0.8286, 0.6441], ["O", 0.8525, 0.3474, 0.6939], ["O", 0.0049, 0.0194, 0.9657], ["O", 0.8632, 0.2554, 0.7518], ["O", 0.0811, 0.2027, 0.7797], ["Zr", 0.8487, 0.9769, 0.9346], ["O", 0.8053, 0.0743, 0.8541], ["O", 0.5301, 0.7652, 0.7011], ["O", 0.6315, 0.4863, 0.9105], ["O", 0.8584, 0.2361, 0.8073], ["Zr", 0.2876, 0.2351, 0.8615], ["Zr", 0.3198, 0.315, 0.6732], ["Zr", 0.0169, 0.3329, 0.6736], ["O", 0.8322, 0.6581, 0.9632], ["O", 0.1728, 0.3487, 0.9619], ["O", 0.642, 0.8236, 0.6451], ["O", 0.1869, 0.9325, 0.8834]]}, "structure_after_r2scan": {"lattice_angstrom": [[9.228, 5.328, 0.0], [-9.228, 5.328, 0.0], [0.0, 0.0, 45.13]], "sites_fractional": [["Si", 0.0024, 0.4993, 0.6071], ["Si", 0.1644, 0.8322, 0.6076], ["Si", 0.9995, 0.9989, 0.6077], ["Si", 0.1689, 0.3347, 0.6063], ["Si", 0.3333, 0.6727, 0.6088], ["Si", 0.3337, 0.166, 0.6074], ["Si", 0.4972, 0.4961, 0.6066], ["Si", 0.6615, 0.8315, 0.6085], ["Si", 0.5026, 0.0022, 0.6052], ["Si", 0.6686, 0.3337, 0.6067], ["Si", 0.8305, 0.6659, 0.6073], ["Si", 0.8373, 0.1683, 0.6082], ["C", 0.1663, 0.667, 0.5937], ["C", 0.3319, 0.9992, 0.5937], ["C", 0.1665, 0.1665, 0.5935], ["C", 0.334, 0.5036, 0.594], ["C", 0.4995, 0.8332, 0.5929], ["C", 0.5002, 0.332, 0.5932], ["C", 0.6642, 0.6657, 0.5941], ["C", 0.8312, 0.9981, 0.5948], ["C", 0.6709, 0.169, 0.5931], ["C", 0.836, 0.502, 0.5936], ["C", 0.9981, 0.8321, 0.5935], ["C", 0.002, 0.334, 0.5932], ["Si", 0.1667, 0.6667, 0.5517], ["Si", 0.3326, 0.9997, 0.5516], ["Si", 0.1664, 0.1664, 0.5516], ["Si", 0.3334, 0.5012, 0.5517], ["Si", 0.4998, 0.8327, 0.5515], ["Si", 0.4999, 0.3328, 0.5514], ["Si", 0.6662, 0.6667, 0.5517], ["Si", 0.8324, 0.9994, 0.5521], ["Si", 0.6681, 0.1673, 0.5514], ["Si", 0.8343, 0.5007, 0.5516], ["Si", 0.9995, 0.8328, 0.5516], ["Si", 0.0002, 0.3334, 0.5514], ["C", 0.1667, 0.5, 0.5376], ["C", 0.3333, 0.8333, 0.5376], ["C", 0.1667, 1.0, 0.5376], ["C", 0.3333, 0.3333, 0.5376], ["C", 0.5, 0.6667, 0.5376], ["C", 0.5, 0.1667, 0.5376], ["C", 0.6667, 0.5, 0.5376], ["C", 0.8333, 0.8333, 0.5376], ["C", 0.6667, 1.0, 0.5376], ["C", 0.8333, 0.3333, 0.5376], ["C", 0.0, 0.6667, 0.5376], ["C", 0.0, 0.1667, 0.5376], ["Si", 0.1667, 0.5, 0.4956], ["Si", 0.3333, 0.8333, 0.4956], ["Si", 0.1667, 1.0, 0.4956], ["Si", 0.3333, 0.3333, 0.4956], ["Si", 0.5, 0.6667, 0.4956], ["Si", 0.5, 0.1667, 0.4956], ["Si", 0.6667, 0.5, 0.4956], ["Si", 0.8333, 0.8333, 0.4956], ["Si", 0.6667, 1.0, 0.4956], ["Si", 0.8333, 0.3333, 0.4956], ["Si", 0.0, 0.6667, 0.4956], ["Si", 0.0, 0.1667, 0.4956], ["C", 0.1667, 0.6667, 0.4817], ["C", 0.3333, 0.0, 0.4817], ["C", 0.1667, 0.1667, 0.4817], ["C", 0.3333, 0.5, 0.4817], ["C", 0.5, 0.8333, 0.4817], ["C", 0.5, 0.3333, 0.4817], ["C", 0.6667, 0.6667, 0.4817], ["C", 0.8333, 0.0, 0.4817], ["C", 0.6667, 0.1667, 0.4817], ["C", 0.8333, 0.5, 0.4817], ["C", 0.0, 0.8333, 0.4817], ["C", 0.0, 0.3333, 0.4817], ["Si", 0.1667, 0.6667, 0.4398], ["Si", 0.3333, 0.0, 0.4398], ["Si", 0.1667, 0.1667, 0.4398], ["Si", 0.3333, 0.5, 0.4398], ["Si", 0.5, 0.8333, 0.4398], ["Si", 0.5, 0.3333, 0.4398], ["Si", 0.6667, 0.6667, 0.4398], ["Si", 0.8333, 0.0, 0.4398], ["Si", 0.6667, 0.1667, 0.4398], ["Si", 0.8333, 0.5, 0.4398], ["Si", 0.0, 0.8333, 0.4398], ["Si", 0.0, 0.3333, 0.4398], ["C", 1.0, 0.5, 0.426], ["C", 0.1667, 0.8333, 0.426], ["C", 0.0, 0.0, 0.426], ["C", 0.1667, 0.3333, 0.426], ["C", 0.3333, 0.6667, 0.426], ["C", 0.3333, 0.1667, 0.426], ["C", 0.5, 0.5, 0.426], ["C", 0.6667, 0.8333, 0.426], ["C", 0.5, 1.0, 0.426], ["C", 0.6667, 0.3333, 0.426], ["C", 0.8333, 0.6667, 0.426], ["C", 0.8333, 0.1667, 0.426], ["Si", 1.0, 0.5, 0.3841], ["Si", 0.1667, 0.8333, 0.3841], ["Si", 0.0, 0.0, 0.3841], ["Si", 0.1667, 0.3333, 0.3841], ["Si", 0.3333, 0.6667, 0.3841], ["Si", 0.3333, 0.1667, 0.3841], ["Si", 0.5, 0.5, 0.3841], ["Si", 0.6667, 0.8333, 0.3841], ["Si", 0.5, 1.0, 0.3841], ["Si", 0.6667, 0.3333, 0.3841], ["Si", 0.8333, 0.6667, 0.3841], ["Si", 0.8333, 0.1667, 0.3841], ["C", 0.1667, 0.6667, 0.3701], ["C", 0.3333, 0.0, 0.3701], ["C", 0.1667, 0.1667, 0.3701], ["C", 0.3333, 0.5, 0.3701], ["C", 0.5, 0.8333, 0.3701], ["C", 0.5, 0.3333, 0.3701], ["C", 0.6667, 0.6667, 0.3701], ["C", 0.8333, 0.0, 0.3701], ["C", 0.6667, 0.1667, 0.3701], ["C", 0.8333, 0.5, 0.3701], ["C", 0.0, 0.8333, 0.3701], ["C", 0.0, 0.3333, 0.3701], ["H", 0.1667, 0.6667, 0.3464], ["H", 0.3333, 0.0, 0.3464], ["H", 0.1667, 0.1667, 0.3464], ["H", 0.3333, 0.5, 0.3464], ["H", 0.5, 0.8333, 0.3464], ["H", 0.5, 0.3333, 0.3464], ["H", 0.6667, 0.6667, 0.3464], ["H", 0.8333, 0.0, 0.3464], ["H", 0.6667, 0.1667, 0.3464], ["H", 0.8333, 0.5, 0.3464], ["H", 0.0, 0.8333, 0.3464], ["H", 0.0, 0.3333, 0.3464], ["Si", 0.9965, 0.4993, 0.999], ["Si", 0.1671, 0.8366, 0.9989], ["Si", 0.0008, 0.0013, 0.0014], ["Si", 0.1685, 0.3352, 0.999], ["Si", 0.3338, 0.6684, 0.9995], ["Si", 0.3328, 0.1688, 0.9994], ["Si", 0.4979, 0.4983, 0.0008], ["Si", 0.6661, 0.8294, 0.0018], ["Si", 0.5014, 0.9994, 0.0008], ["Si", 0.6624, 0.328, 0.9994], ["Si", 0.8318, 0.6639, 0.9996], ["Si", 0.8314, 0.1621, 0.9996], ["C", 0.1648, 0.6667, 0.0123], ["C", 0.3341, 0.0016, 0.0134], ["C", 0.1674, 0.1689, 0.0139], ["C", 0.332, 0.5007, 0.0138], ["C", 0.5002, 0.8323, 0.0144], ["C", 0.4993, 0.3323, 0.0138], ["C", 0.6661, 0.6639, 0.0142], ["C", 0.8321, 0.998, 0.0144], ["C", 0.6678, 0.166, 0.014], ["C", 0.8306, 0.4968, 0.0134], ["C", 0.9989, 0.8323, 0.0136], ["C", 0.9993, 0.3325, 0.0124], ["Si", 0.1661, 0.6666, 0.0551], ["Si", 0.3333, 0.0005, 0.0554], ["Si", 0.1672, 0.1675, 0.0557], ["Si", 0.3327, 0.4999, 0.0556], ["Si", 0.4999, 0.8329, 0.0559], ["Si", 0.4998, 0.3328, 0.0556], ["Si", 0.6666, 0.6659, 0.0559], ["Si", 0.8328, 0.9997, 0.0561], ["Si", 0.6672, 0.1669, 0.0557], ["Si", 0.8327, 0.4992, 0.0554], ["Si", 0.9997, 0.8328, 0.0555], ["Si", 0.9998, 0.3332, 0.0552], ["C", 0.1667, 0.5, 0.0696], ["C", 0.3333, 0.8333, 0.0696], ["C", 0.1667, 1.0, 0.0696], ["C", 0.3333, 0.3333, 0.0696], ["C", 0.5, 0.6667, 0.0696], ["C", 0.5, 0.1667, 0.0696], ["C", 0.6667, 0.5, 0.0696], ["C", 0.8333, 0.8333, 0.0696], ["C", 0.6667, 1.0, 0.0696], ["C", 0.8333, 0.3333, 0.0696], ["C", 0.0, 0.6667, 0.0696], ["C", 0.0, 0.1667, 0.0696], ["Si", 0.1667, 0.5, 0.1116], ["Si", 0.3333, 0.8333, 0.1116], ["Si", 0.1667, 1.0, 0.1116], ["Si", 0.3333, 0.3333, 0.1116], ["Si", 0.5, 0.6667, 0.1116], ["Si", 0.5, 0.1667, 0.1116], ["Si", 0.6667, 0.5, 0.1116], ["Si", 0.8333, 0.8333, 0.1116], ["Si", 0.6667, 1.0, 0.1116], ["Si", 0.8333, 0.3333, 0.1116], ["Si", 0.0, 0.6667, 0.1116], ["Si", 0.0, 0.1667, 0.1116], ["C", 0.1667, 0.6667, 0.1256], ["C", 0.3333, 0.0, 0.1256], ["C", 0.1667, 0.1667, 0.1256], ["C", 0.3333, 0.5, 0.1256], ["C", 0.5, 0.8333, 0.1256], ["C", 0.5, 0.3333, 0.1256], ["C", 0.6667, 0.6667, 0.1256], ["C", 0.8333, 0.0, 0.1256], ["C", 0.6667, 0.1667, 0.1256], ["C", 0.8333, 0.5, 0.1256], ["C", 0.0, 0.8333, 0.1256], ["C", 0.0, 0.3333, 0.1256], ["Si", 0.1667, 0.6667, 0.1674], ["Si", 0.3333, 0.0, 0.1674], ["Si", 0.1667, 0.1667, 0.1674], ["Si", 0.3333, 0.5, 0.1674], ["Si", 0.5, 0.8333, 0.1674], ["Si", 0.5, 0.3333, 0.1674], ["Si", 0.6667, 0.6667, 0.1674], ["Si", 0.8333, 0.0, 0.1674], ["Si", 0.6667, 0.1667, 0.1674], ["Si", 0.8333, 0.5, 0.1674], ["Si", 0.0, 0.8333, 0.1674], ["Si", 0.0, 0.3333, 0.1674], ["C", 1.0, 0.5, 0.1812], ["C", 0.1667, 0.8333, 0.1812], ["C", 0.0, 0.0, 0.1812], ["C", 0.1667, 0.3333, 0.1812], ["C", 0.3333, 0.6667, 0.1812], ["C", 0.3333, 0.1667, 0.1812], ["C", 0.5, 0.5, 0.1812], ["C", 0.6667, 0.8333, 0.1812], ["C", 0.5, 1.0, 0.1812], ["C", 0.6667, 0.3333, 0.1812], ["C", 0.8333, 0.6667, 0.1812], ["C", 0.8333, 0.1667, 0.1812], ["Si", 1.0, 0.5, 0.2232], ["Si", 0.1667, 0.8333, 0.2232], ["Si", 0.0, 0.0, 0.2232], ["Si", 0.1667, 0.3333, 0.2232], ["Si", 0.3333, 0.6667, 0.2232], ["Si", 0.3333, 0.1667, 0.2232], ["Si", 0.5, 0.5, 0.2232], ["Si", 0.6667, 0.8333, 0.2232], ["Si", 0.5, 1.0, 0.2232], ["Si", 0.6667, 0.3333, 0.2232], ["Si", 0.8333, 0.6667, 0.2232], ["Si", 0.8333, 0.1667, 0.2232], ["C", 0.1667, 0.6667, 0.2371], ["C", 0.3333, 0.0, 0.2371], ["C", 0.1667, 0.1667, 0.2371], ["C", 0.3333, 0.5, 0.2371], ["C", 0.5, 0.8333, 0.2371], ["C", 0.5, 0.3333, 0.2371], ["C", 0.6667, 0.6667, 0.2371], ["C", 0.8333, 0.0, 0.2371], ["C", 0.6667, 0.1667, 0.2371], ["C", 0.8333, 0.5, 0.2371], ["C", 0.0, 0.8333, 0.2371], ["C", 0.0, 0.3333, 0.2371], ["H", 0.1667, 0.6667, 0.2608], ["H", 0.3333, 0.0, 0.2608], ["H", 0.1667, 0.1667, 0.2608], ["H", 0.3333, 0.5, 0.2608], ["H", 0.5, 0.8333, 0.2608], ["H", 0.5, 0.3333, 0.2608], ["H", 0.6667, 0.6667, 0.2608], ["H", 0.8333, 0.0, 0.2608], ["H", 0.6667, 0.1667, 0.2608], ["H", 0.8333, 0.5, 0.2608], ["H", 0.0, 0.8333, 0.2608], ["H", 0.0, 0.3333, 0.2608], ["O", 0.7412, 0.3794, 0.8229], ["O", 0.0052, 0.6662, 0.6877], ["Zr", 0.3789, 0.1307, 0.7953], ["O", 0.0574, 0.0642, 0.8599], ["O", 0.0854, 0.4582, 0.7824], ["Zr", 0.6332, 0.5981, 0.8789], ["O", 0.4882, 0.4949, 0.9648], ["Zr", 0.7255, 0.8567, 0.7306], ["O", 0.2533, 0.2024, 0.9076], ["O", 0.3053, 0.256, 0.8151], ["O", 0.1666, 0.3471, 0.8446], ["O", 0.7219, 0.3804, 0.7473], ["O", 0.4982, 0.0328, 0.7479], ["O", 0.8647, 0.1833, 0.6442], ["Zr", 0.8193, 0.4846, 0.6723], ["O", 0.1269, 0.6084, 0.8478], ["O", 0.5144, 0.0077, 0.6406], ["O", 0.4775, 0.312, 0.7721], ["O", 0.1229, 0.2396, 0.6972], ["O", 0.877, 0.3338, 0.8623], ["Zr", 0.1828, 0.6613, 0.8029], ["O", 0.412, 0.4247, 0.8737], ["Zr", 0.0076, 0.3408, 0.9355], ["O", 0.3204, 0.5872, 0.8176], ["O", 0.8337, 0.1503, 0.9625], ["O", 0.3231, 0.8359, 0.6961], ["Zr", 0.5028, 0.9151, 0.7855], ["O", 0.623, 0.9323, 0.9194], ["Zr", 0.2286, 0.3853, 0.7961], ["Zr", 0.8528, 0.3863, 0.7835], ["O", 0.5145, 0.001, 0.965], ["Zr", 0.2042, 0.0095, 0.9334], ["O", 0.8153, 0.675, 0.8505], ["O", 0.38, 0.7939, 0.8768], ["O", 0.8183, 0.6616, 0.6447], ["Zr", 0.3406, 0.5918, 0.7261], ["O", 0.9328, 0.0024, 0.7406], ["Zr", 0.0014, 0.8519, 0.674], ["O", 0.8074, 0.3141, 0.9196], ["O", 0.2998, 0.8823, 0.7995], ["O", 0.3258, 0.178, 0.9629], ["Zr", 0.9848, 0.226, 0.8688], ["Zr", 0.3018, 0.5711, 0.8652], ["O", 0.1398, 0.9836, 0.7042], ["O", 0.7515, 0.8105, 0.8938], ["O", 0.587, 0.0826, 0.8789], ["Zr", 0.6875, 0.1662, 0.8377], ["O", 0.5314, 0.6814, 0.8557], ["Zr", 0.695, 0.1947, 0.7245], ["Ga", 0.8802, 0.107, 0.7764], ["O", 0.176, 0.5285, 0.6959], ["O", 0.3703, 0.2336, 0.7127], ["Zr", 0.9718, 0.8568, 0.8757], ["O", 0.0034, 0.9893, 0.6437], ["Zr", 0.3875, 0.3986, 0.9278], ["Zr", 0.5299, 0.9223, 0.6768], ["O", 0.6706, 0.8231, 0.9647], ["Zr", 0.7986, 0.4971, 0.9339], ["O", 0.2456, 0.0494, 0.758], ["Zr", 0.6091, 0.8864, 0.8715], ["Zr", 0.6115, 0.1241, 0.9299], ["Zr", 0.6135, 0.6441, 0.6745], ["O", 0.4026, 0.0524, 0.9163], ["Zr", 0.145, 0.1468, 0.7375], ["O", 0.6681, 0.4959, 0.6956], ["O", 0.3004, 0.4113, 0.7512], ["O", 0.4867, 0.4847, 0.6435], ["O", 0.5275, 0.1106, 0.6937], ["O", 0.9673, 0.5965, 0.8032], ["O", 0.3325, 0.1747, 0.6437], ["O", 0.1714, 0.8577, 0.963], ["O", 0.4283, 0.4884, 0.6984], ["O", 0.5659, 0.9348, 0.8284], ["Ga", 0.1796, 0.6817, 0.6704], ["O", 0.4531, 0.6106, 0.9124], ["O", 0.5698, 0.1339, 0.7986], ["O", 0.6553, 0.3139, 0.9628], ["O", 0.381, 0.1054, 0.8473], ["O", 0.8877, 0.5958, 0.895], ["O", 0.9896, 0.9098, 0.9179], ["O", 0.9405, 0.1476, 0.9117], ["O", 0.807, 0.796, 0.6949], ["O", 0.9813, 0.4887, 0.9619], ["O", 0.6049, 0.6407, 0.7444], ["O", 0.3313, 0.6931, 0.6451], ["O", 0.6999, 0.9363, 0.7717], ["O", 0.0093, 0.4944, 0.6446], ["Zr", 0.542, 0.4314, 0.7367], ["Zr", 0.9075, 0.5316, 0.8497], ["O", 0.1376, 0.4235, 0.8992], ["O", 0.3574, 0.7174, 0.7617], ["O", 0.6836, 0.3477, 0.6424], ["O", 0.7074, 0.0169, 0.7066], ["O", 0.1765, 0.3391, 0.6434], ["Zr", 0.3432, 0.0183, 0.7182], ["Ga", 0.4996, 0.7551, 0.9407], ["Ga", 0.3699, 0.968, 0.877], ["O", 0.3411, 0.6784, 0.9634], ["O", 0.1497, 0.8209, 0.6441], ["O", 0.8507, 0.335, 0.694], ["O", 0.0019, 0.0107, 0.9653], ["O", 0.8563, 0.2337, 0.7521], ["O", 0.0783, 0.1856, 0.7795], ["Zr", 0.8427, 0.9611, 0.9349], ["O", 0.7985, 0.0543, 0.8567], ["O", 0.527, 0.7489, 0.7014], ["O", 0.6005, 0.4544, 0.9139], ["O", 0.8538, 0.213, 0.8075], ["Zr", 0.2781, 0.2145, 0.86], ["Zr", 0.3177, 0.3046, 0.6726], ["Zr", 0.014, 0.3196, 0.6734], ["O", 0.8263, 0.6502, 0.9634], ["O", 0.17, 0.344, 0.9617], ["O", 0.6391, 0.8148, 0.6453], ["O", 0.1703, 0.8962, 0.884]]}, "definitions": "The barrier for holes is the channel's valence edge less the insulator's, and that for electrons is the insulator's conduction edge less the channel's. By our own rule, the glass's valence edge passes over one filled level for every 20 anions, which in oxides usually puts it 0.2 to 0.7 eV under the highest, and with nitrogen can put it further. Its conduction edge passes over up to as many empty levels that are spread over fewer than ten atoms.", "run_times": ["r²SCAN and HSE06 on the channel's crystal (8 atoms): 8 s on 16 vCPUs (Intel Xeon).", "melt, quench and vibrations of the glass with PET-MAD, 6 runs (103 atoms): 2,707 to 3,228 s each on 4 vCPUs (AMD EPYC).", "r²SCAN relaxation of the glass in the DFT code, 6 runs (103 atoms): 132 to 308 s each on 16 vCPUs (AMD EPYC).", "levels of the glass in the DFT code, once with HSE06 and twice with dielectric-dependent PBE0, 6 runs (103 atoms): 269 to 403 s each on 16 vCPUs (AMD EPYC, Intel Xeon).", "melt and quench of the insulator on the channel with PET-MAD, 10 runs (283 atoms): 872 to 1,449 s each on 16 vCPUs (AMD EPYC, Intel Xeon).", "r²SCAN relaxation of the stack in the DFT code, 10 runs (379 atoms): 278 to 440 s each on 16 vCPUs (Intel Xeon)."]}